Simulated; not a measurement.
{"formula": "Fe3Co5", "space_group": "I4mm", "property": "plasma frequency and Fermi velocity", "method": {"name": "r²SCAN", "program": "The DFT code and BoltzTraP2 26.3.1", "known_error": "In our tests on 28 metals, its plasma frequencies missed the measured ones by 13% in the median and were mostly too high, most of all in the magnets Fe and FeSn, at 1.7 and 2.6 times the measured."}, "notes": ["BoltzTraP2 interpolated the bands from 3919 irreducible k-points. The sums over the Fermi surface are at 300 K, without spin–orbit coupling. The plasma frequency is Drude's, unscreened. All electrons are taken to have one mean free path λ, which isn't calculated. Correlations that make electrons heavier are left out.", "These are the figures of the magnetic order that is given, and can change much with that order.", "The remaining notes are on the crystal's structure and ground state.", "r²SCAN puts the magnetic metals Cr, Fe and Co too low in energy beside many of their compounds, so one that has been made can seem unstable, most of all where that element is among its competing phases.", "r²SCAN can give a metal moments that are too large, or that the real one lacks, and can choose the wrong order."], "caution": "The crystal's structure or ground state is in some doubt; see the notes after the results.", "values": {"plasma_frequency_eV": 6.86, "rms_fermi_velocity_1e5_m_per_s": 5.36, "resistivity_times_mean_free_path_1e-16_ohm_m2": 7.99, "lowest_plasma_frequency_eV": 6.67, "highest_plasma_frequency_eV": 6.95, "resistivity_times_mean_free_path_along_best_axis_1e-16_ohm_m2": 7.57, "resistivity_times_mean_free_path_along_worst_axis_1e-16_ohm_m2": 8.97, "spin_polarisation_of_current_percent": 74}, "structure": {"cell": {"a": 3.983, "c": 11.387}, "sites": [["Fe", "2a", 0, 0, 0], ["Fe", "4b", 0, 0.5, 0.1323], ["Co", "2a", 0, 0, 0.2558], ["Co", "2a", 0, 0, 0.5048], ["Co", "2a", 0, 0, 0.7541], ["Co", "4b", 0, 0.5, 0.3813]], "relaxed_in": "r²SCAN", "starting_structure": "a calculated one from the Alexandria database"}, "ground_state": {"method": "r²SCAN", "program": "dft", "energy_above_hull_meV_per_atom": 58, "magnetic_order": "ferromagnetic"}, "notes_on_the_results": {"notes": ["The plasma frequency is 6.95 eV in the ab plane and 6.67 along c, with a root mean square of 6.86.", "The resistivity times λ is 7.57 × 10⁻¹⁶ Ω m² in the ab plane and 8.97 along c, with a harmonic mean of 7.99.", "The mean plasma frequency is 6.39 eV for the majority spin and 2.49 eV for the minority spin, which add in squares. In these sums the two spins have 0.13 and 0.57 states per eV and atom, with root-mean-square velocities of 11.6 and 2.16 × 10⁵ m/s. With one relaxation time, the current's spin polarisation is 74%, in favour of the majority spin.", "The remaining notes are on the crystal's structure and ground state.", "Another structure of this formula, one from Alexandria in space group Cmmm, lies 44 meV per atom below the crystal."]}, "run_times": {"this_property": ["r²SCAN single point with band energies, 21 runs (8 atoms, 972 k-points, spin-polarised): from 19 s (bands at 210 k-points) to 71 s (bands at 320 k-points) on 16 vCPUs, summing to 15 min.", "BoltzTraP2, band interpolation and Boltzmann transport, 4 runs (8 atoms): from 32 s (15 bands, 525 irreducible k-points) to 44 s (15 bands, 1,391 irreducible k-points) on 4 vCPUs (Intel Xeon), summing to 2.5 min.", "BoltzTraP2, band interpolation and Boltzmann transport (8 atoms, 15 bands, 3,919 irreducible k-points): 84 s on 32 vCPUs (AMD EPYC).", "Together these used 4.9 vCPU-hours."]}}